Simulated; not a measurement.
{"formula": "In3GaAs4", "space_group": "P-43m", "property": "Seebeck coefficient against doping and temperature", "of": {"carriers": "holes"}, "method": {"name": "Boltzmann equation at a constant relaxation time, on r²SCAN's bands with spin–orbit coupling and without rVV10", "program": "The DFT code and BoltzTraP2 26.3.1", "known_error": "In our tests on 18 doped crystals with gaps under 1 eV in r²SCAN, it missed 76 measured coefficients by 24 μV/K in the median, and nine in ten by under 100."}, "notes": ["BoltzTraP2 interpolated the bands from 109 k-points that symmetry leaves distinct, and misses further points near the edges by about 1 meV.", "The undoped values hang on the gap, and the coefficient above all on the assumption that electrons and holes have the same relaxation time. At 300 K they hold only for a perfect crystal, since a real one's defects can outnumber so few carriers.", "Each mass is that of one parabolic band with as many holes and the same conductivity or Seebeck coefficient. Those are of the holes alone, and count the undoped crystal's own among them.", "While one sign of carrier conducts, the coefficient depends on how the relaxation time changes with energy, and not on its length. The second set of values has scattering in proportion to the density of states, which in doped crystals missed measurements by more, nearly always falling short, and sometimes had the wrong sign.", "Doping only moves the Fermi level in the static crystal's bands, which is crude at 10²¹ per cm³. Phonon drag and polarons are left out, and whether the crystal can be so doped or so heated isn't calculated."], "caution": "Some of these results are doubtful; see the notes after them.", "values": {"net_doping_per_cm3": [1e+18, 1e+19, 1e+20, 1e+21], "seebeck_coefficient_microvolt_per_K": {"300 K": [433, 264, 109, 42], "600 K": [-44, 326, 193, 80], "900 K": [-79, 176, 251, 113]}, "seebeck_coefficient_with_scattering_by_density_of_states_microvolt_per_K": {"300 K": [-350, 164, 61, 21], "600 K": [-143, -252, 56, 39], "900 K": [-77, -145, -132, 53]}, "conductivity_over_relaxation_time_1e18_per_ohm_m_s": {"300 K": [0.056, 0.54, 5.2, 48], "600 K": [0.28, 0.55, 5.0, 47], "900 K": [0.99, 0.85, 5.0, 47]}, "undoped_seebeck_coefficient_microvolt_per_K": {"300 K": -241, "600 K": -130, "900 K": -99}, "undoped_seebeck_coefficient_with_scattering_by_density_of_states_microvolt_per_K": {"300 K": -222, "600 K": -98, "900 K": -67}, "undoped_conductivity_over_relaxation_time_1e18_per_ohm_m_s": {"300 K": 0.037, "600 K": 0.41, "900 K": 1.1}, "undoped_carriers_of_each_sign_per_cm3": {"300 K": 3.2e+16, "600 K": 5.5e+17, "900 K": 2.1e+18}, "fermi_level_below_the_valence_band_top_eV": {"300 K": [-0.07, -0.01, 0.09, 0.35], "600 K": [-0.19, -0.08, 0.06, 0.34], "900 K": [-0.28, -0.18, 0.02, 0.32]}, "conductivity_mass_in_electron_masses": {"300 K": [0.51, 0.52, 0.55, 0.59], "600 K": [0.54, 0.55, 0.56, 0.6], "900 K": [0.56, 0.56, 0.57, 0.6]}, "seebeck_mass_in_electron_masses": {"300 K": [0.75, 0.76, 0.86, 1.4], "600 K": [0.89, 0.9, 0.98, 1.4], "900 K": [1.0, 1.1, 1.1, 1.4]}, "highest_power_factor_over_relaxation_time_1e10_W_per_m_K2_s": {"300 K": 8.3, "600 K": 30, "900 K": 60}, "doping_at_that_power_factor_per_cm3": {"300 K": 9e+20, "600 K": 1e+21, "900 K": 1e+21}, "seebeck_coefficient_at_that_power_factor_microvolt_per_K": {"300 K": 43, "600 K": 80, "900 K": 113}, "with_a_coefficient_of_at_least_100_microvolt_per_K": {"highest_power_factor_over_relaxation_time_1e10_W_per_m_K2_s": {"300 K": 6.2, "600 K": 28}, "doping_at_that_power_factor_per_cm3": {"300 K": 1e+20, "600 K": 6e+20}, "seebeck_coefficient_at_that_power_factor_microvolt_per_K": {"300 K": 102, "600 K": 100}}, "gap_of_these_bands_eV": 0.18}, "structure": {"cell": {"a": 5.973}, "sites": [["In", "3c", 0, 0.5, 0.5], ["Ga", "1a", 0, 0, 0], ["As", "4e", 0.2395, 0.2395, 0.2395]], "relaxed_in": "r²SCAN+rVV10", "starting_structure": "an ordered model of a disordered alloy, made by putting other elements into a structure from the Materials Project or the Crystallography Open Database and relaxing it with the learned potential PET-OMat"}, "ground_state": {"method": "r²SCAN+rVV10", "program": "dft", "energy_above_hull_meV_per_atom": 15, "magnetic_order": "none"}, "notes_on_the_results": {"notes": ["The undoped crystal's own electrons and holes change the coefficient by 10 μV/K or more up to 10¹⁸ per cm³ at 300 K, up to 10¹⁹ at 600 K and up to 10¹⁹ at 900 K, and the second set's often at heavier doping and lower temperature too. Those values, of which some even have their sign reversed, hang on the gap, and on giving electrons and holes the same relaxation time. r²SCAN usually makes a gap too narrow. HSE06 gives these bands a gap of 0.48 eV.", "The bands have a gap of 0.18 eV, against a gap of 0.28 eV without spin–orbit coupling.", "Within 0.3 eV of their top, the valence bands have maxima at Γ (one valley, shared by 2 bands).", "The highest power factor is sought among the dopings of 10¹⁷ to 10²¹ per cm³ that give the coefficient the carriers' own sign, and leave the Fermi level within 0.5 eV of the gap. At 600 and 900 K it is still rising at one of those limits. At 300 and 600 K its coefficient is under 100 μV/K in size, so the carriers' own conduction of heat would leave a poor thermoelectric.", "The remaining notes are on the crystal's structure and ground state.", "In r²SCAN+rVV10, a gap as narrow as this crystal's is often half the real one, or less."]}, "run_times": {"this_property": ["r²SCAN single point, 2 runs (8 atoms): 9 s (54 k-points) and 15 s (256 k-points) on 4 vCPUs (Intel Xeon).", "r²SCAN single point with band energies, 3 runs (8 atoms, 108 k-points): from 10 s (bands at 3 k-points) to 16 s (bands at 51 k-points) on 4 vCPUs, summing to 38 s.", "r²SCAN+SOC single point with band energies, 3 runs (8 atoms, 5×5×5 k-mesh): from 12 s (bands at 19 k-points) to 21 s (bands at 59 k-points) on 16 vCPUs (AMD EPYC), summing to 52 s.", "r²SCAN+SOC single point with band energies (8 atoms, 5×5×5 k-mesh, bands at 8 k-points): 22 s on 4 vCPUs (AMD EPYC).", "BoltzTraP2, band interpolation and Boltzmann transport (8 atoms, 18 bands, 109 irreducible k-points): 10 s on 4 vCPUs (AMD EPYC).", "BoltzTraP2, band interpolation and search for valleys (8 atoms, 18 bands, 109 irreducible k-points): 7 s on 4 vCPUs (AMD EPYC).", "Together these used 21 vCPU-minutes."]}}